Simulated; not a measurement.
{"formula": "KNaMnI4", "space_group": "P2_1/m", "property": "magnetic ordering temperature, exchange couplings and magnons", "method": {"name": "r²SCAN+U+rVV10 (U = 1.7 eV on Mn) fit to collinear orders' energies, with a classical Monte Carlo", "program": "The DFT code and UppASD 6.0.2", "known_error": "On oxides and fluorides with a U it was mostly too low, and came within a quarter of the measured ordering temperature for 7 of 9 in our first test but only 1 of 11 in a second, where it gave 0.1 to 2 times the measured one, and it was far too high for a ferromagnetic iodide."}, "notes": ["These values belong to the calculated collinear order, which may well not be the real one, and another order would have others.", "The couplings are from the energies of collinear orders, with the relaxed crystal held. 17 runs were made, in cells of up to 28 atoms. The k-meshes have 12 to 27 points.", "The model leaves out anisotropy, which can hold a collinear order against a small gain.", "The Curie–Weiss temperature is much rougher than an ordering temperature, and can have the wrong sign where couplings compete.", "A coupling's neighbours are the number of such pairs that an atom of its first site has, on average.", "With the same couplings, quantum spins S would have mean-field and Curie–Weiss temperatures (S + 1)/S times as large as these classical ones.", "With a U the couplings and magnons may still be too strong. Classical spins order too low, which can hide that in the temperature.", "The values leave out spin–orbit coupling.", "The remaining notes are on the crystal's structure and ground state.", "In our tests on five chlorides and bromides, the gap in r²SCAN with a U was up to 1.5 eV too narrow.", "With spin–orbit coupling a gap in r²SCAN+U+rVV10 is usually too narrow, so it needn't be nearer the real one than the gap without.", "r²SCAN+U+rVV10 can choose the wrong magnetic order, or give one to a crystal that really has none."], "caution": "Some of these results are doubtful; see the notes after them.", "values": {"neel_temperature_K": null, "mean_field_temperature_K": null, "curie_weiss_temperature_K": -5.4, "model_keeps_the_order": false, "magnon_bandwidth_meV": null, "mean_spins_with_what_they_induce_μB": {"Mn": 5.0}, "chief_couplings": [{"pair": "Mn–Mn", "distance_Å": 5.98, "neighbours": 2, "spins": "half opposed", "J_meV": -0.23}, {"pair": "Mn–Mn", "distance_Å": 6.81, "neighbours": 2, "spins": "half opposed", "J_meV": 0.04}, {"pair": "Mn–Mn", "distance_Å": 7.22, "neighbours": 2, "spins": "half opposed", "J_meV": -0.07}, {"pair": "Mn–Mn", "distance_Å": 7.58, "neighbours": 2, "spins": "opposed", "J_meV": -0.13}, {"pair": "Mn–Mn", "distance_Å": 8.08, "neighbours": 2, "spins": "opposed", "J_meV": -0.24}, {"pair": "Mn–Mn", "distance_Å": 9.02, "neighbours": 2, "spins": "half opposed", "J_meV": -0.04}, {"pair": "Mn–Mn", "distance_Å": 9.22, "neighbours": 2, "spins": "parallel", "J_meV": -0.03}]}, "structure": {"cell": {"a": 7.58, "b": 8.075, "c": 9.222, "beta": 106.59}, "sites": [["K", "2e", 0.2161, 0.25, 0.051], ["Na", "2e", 0.2302, 0.25, 0.5619], ["Mn", "2e", 0.7657, 0.25, 0.6784], ["I", "2e", 0.5422, 0.25, 0.3947], ["I", "2e", 0.5726, 0.25, 0.8822], ["I", "4f", -0.011, 0.4946, 0.2682]], "relaxed_in": "r²SCAN+U+rVV10 (U = 1.7 eV on Mn)", "starting_structure": "a calculated one from the Alexandria database"}, "ground_state": {"method": "r²SCAN+U+rVV10", "program": "dft", "energy_above_hull_meV_per_atom": 43, "magnetic_order": "antiferromagnetic"}, "notes_on_the_results": {"notes": ["They are fitted to E = −Σ J e·e over pairs of unit vectors, so a positive J favours parallel spins. There are 7 couplings, out to 9.2 Å, which take in those of longer bonds. The fit misses the energies by 0.01 meV per spin, where those energies span 1.1 meV per spin. One of the orders lies 0.06 meV per spin below the calculated order.", "All of one atom's couplings add up to: Mn +0.68 meV. In such a sum each counts as positive where it favours this order. In the model, parallel spins lie 1.0 meV per spin above this order, with the structure held.", "Cooled in UppASD, the model ends in a spiral or canted state, 0.11 meV per spin below this order. That gain is 24.0% of the cooled state's energy. In that state the Mn–Mn pairs at 5.98 Å that are parallel in this order have a mean cosine of −0.28, and the Mn–Mn pairs at 5.98 Å that are opposed in this order have a mean cosine of −0.28.", "In a classical Monte Carlo (UppASD) the cooled state orders at 2.0 K, against 3.3 K in mean field. Since that state isn't the collinear order that was calculated, neither of its temperatures is given as a value.", "The remaining notes are on the crystal's structure and ground state.", "The ground state's band edges weren't searched for again with spin–orbit coupling, so its gap with that may be too wide."]}, "run_times": {"this_property": ["r²SCAN+U+rVV10 single point, 17 runs (spin-polarised): from 15 s (14 atoms, 3×3×3 k-mesh) to 32 s (28 atoms, 12 k-points) on 16 vCPUs, summing to 5.9 min.", "UppASD, classical Heisenberg Monte Carlo temperature scan with the model's ground state (4 spins and 28 couplings per cell, supercells of some thousands of spins): 29 s on 16 vCPUs (Intel Xeon).", "Together these used 1.7 vCPU-hours."]}}